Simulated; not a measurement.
{"step": "IrCl(CO)3* → IrCl(CO)2* + CO*", "covered_by": "NH*, 6 in the cell, or 5.8 a nm²", "face": "Ir(111)", "about": "Part of a network of reactions for the thermal atomic layer deposition of Ir on itself. The slab was cut from the crystal at rev-vdW-DF2's lattice (a = 3.859 Å), and is 11.1 Å thick, with its lowest 67% of atoms held. In rev-vdW-DF2's tests of this slab with Cl, CO and an adatom, a finer k-mesh than the energies' moved an energy of adsorption by up to 0.02 eV (1.0%), a wider cell (where the site was the same) by 0.05 eV (2.3%), and more held layers by 0.06 eV (2.9%), where the percentages are of those energies' mean size.", "method": "Plane-wave PAW DFT in our DFT code. rev-vdW-DF2 made the structures and vibrations, from starts that learned potentials proposed, and r²SCAN+rVV10, optB88-vdW and RPBE are single points on those structures. optB88-vdW is close kin to rev-vdW-DF2, so their agreement shows little. RPBE has no dispersion, so it binds large fragments too weakly, to the slab and to each other. A star marks what is adsorbed. Energies are electronic, with no zero-point energy unless they say so. PET-MAD ran with D3 dispersion. The slab is Ir96, with its lowest 64 atoms held, in a cell of 1.03 nm² by 30 Å, with a dipole correction. Its k-mesh is 2×2 shifted for structures and 3×3 shifted for energies, which are extrapolated from a Gaussian smearing of 0.2 eV. Each energy had a search for lower electronic states. rev-vdW-DF2's also tested for a magnet, and the other methods have spin only where it found one. In a bond or a structure the slab's atoms are marked (s) and the layer's (l), and z is from the slab's highest atom under the layer alone. Atoms count as bonded within 1.22 times the sum of their covalent radii plus 0.1 Å, and hollows of different stacking aren't told apart. Wavenumbers are with the slab held still, so by the reduced mass the stretch of a bond to one of its atoms is too low, by up to about half where that atom is much the lighter. The layer is held still too, so the stretch of a heavy atom's bond to one of its light atoms can be several times too low. The layer's copies are spectators, and whatever the equation names is added to them. Every structure has that same count, which stay whole on the slab but are arranged anew, and its energy is taken against the layer alone, as its own search arranged it, which needn't be the lowest way. What is added can squeeze the spectators into the rest of a small cell, which can cost more than on a wide face at this coverage. Only a metal atom that is added, bare or in a complex, may bond to spectators, and not if one of its ligands is their like. Any other bond to one counts as another species, and so as another step. Whether such a layer would form, or last at a process's temperature, isn't tested here. Each reactant and product is at its lowest found, in a cell of its own with the whole layer. But IrCl(CO)3* was sought by landing the free molecule, so a lower form may lie behind a barrier. A path may pass through such a form, and the values still count from the given one.", "the_layer_alone_in_rev-vdW-DF2": {"copies_by_their_bonds": {"N to 3 Ir": 6}}, "search": "The learned potential PET-MAD began 18 scans and 40 guesses with the bonds half made, tried tops in 80 further arrangements of the spectators, and refined the lowest. DFT tried 3 of its lowest paths, and a lower one may exist. Moves between sites, of the spectators too, are taken to be faster than the step.", "known_errors": ["Against 15 barriers of small molecules on Ru, Rh, Ir and NiAl, derived from measurements (three are those of functionals that match molecular beams, one of them RPBE), the mean absolute error was 0.41 eV (46% of the mean size) in rev-vdW-DF2, 0.50 (55%) in r²SCAN+rVV10, 0.35 (39%) in optB88-vdW and 0.16 (18%) in RPBE. On average rev-vdW-DF2 put the 7 from the gas 0.56 eV (77%) too low, the 5 splittings on the surface 0.29 eV (31%) too low and the 3 recombinations 0.28 eV (22%) too high. In rev-vdW-DF2, 29 differences between them of over 0.2 eV (0.87 on average) were 58% off, and 86% had the right sign. So rev-vdW-DF2 missed our pass mark (0.2 eV and 25%, with differences under 50% off and 85% right in sign). RPBE met it. Trends between faces are barely tested. No measured case had a halogen, a precursor or a large ligand, or was on Mo or a silicide.", "In all 26 whole reactions that were checked against tabulated enthalpies (of metal halides, carbonyls and RuO₄), all four methods put the way from the gaseous precursor to the film too far uphill, by a mean 1.6 to 1.9 eV a molecule (47% to 57% of the mean size). Their spread doesn't show this error, and how it's shared among the steps is unknown.", "That check is of clean faces. Among spectators only two values were checked, water's binding among O on Ru and CO's barrier to burning among O on Rh (with 0.44 of a layer, against the measured 0.5), and the mean absolute error was 0.18 eV (20% of the mean size) in rev-vdW-DF2, 0.33 (37%) in r²SCAN+rVV10, 0.18 (21%) in optB88-vdW and 0.27 (30%) in RPBE. These are too few for a pass.", "A lower arrangement may exist. A fragment that is no step's reactant has seldom had such a start.", "Of 161 random states and tops on covered faces, a search twice as long from another seed found one lower by over 0.1 eV for 29 (18%), by 1.12 eV at most, and only a higher one for 25. It found one for 1 of the 2 that had none.", "In 14 random cases with no spin in the narrower cells, VASP's r²SCAN+rVV10 gave the saddles' heights over their two ends within 0.008 eV of this program's on average (1.0% of their mean size), and 0.04 eV at worst."], "outcome": "The top is a saddle that was converged on DFT's forces, with a negative curvature along its mode. DFT relaxations from its two sides gave the structures before and after it. Those could stop at 0.05 eV/Å, so either may be a shelf and no true minimum.", "top_above_the_reactants_eV": {"covered": {"rev-vdW-DF2": 0.32, "r²SCAN+rVV10": 0.26, "optB88-vdW": 0.36, "RPBE": 0.55, "range": "0.29 eV, 78% of their mean size (0.10 eV without RPBE)"}, "clean": {"rev-vdW-DF2": 0.02, "r²SCAN+rVV10": 0.02, "optB88-vdW": 0.03, "RPBE": 0.02}}, "top_above_the_free_molecule_eV": {"covered": {"rev-vdW-DF2": -2.51, "r²SCAN+rVV10": -3.13, "optB88-vdW": -2.42, "RPBE": -0.39, "range": "2.74 eV, 130% of their mean size (0.71 eV without RPBE)", "signs": "agree"}, "clean": {"rev-vdW-DF2": -3.31, "r²SCAN+rVV10": -3.93, "optB88-vdW": -3.21, "RPBE": -1.54}}, "rise_of_the_top_from_the_clean_face_eV": {"rev-vdW-DF2": 0.8, "r²SCAN+rVV10": 0.8, "optB88-vdW": 0.79, "RPBE": 1.14, "range": "0.35 eV, 40% of their mean size (0.01 eV without RPBE)", "signs": "agree"}, "entrance": "PET-MAD pressed the molecule through the layer onto the slab and lifted it off in several ways, and DFT relaxed only the highest point of the lowest one or two, with the height of its centre held and springs that keep its bonds from stretching far, which can raise it. A point whose layer then moved by over 0.8 Å is passed over, so the easiest way in may be lower. It lay 4.1 Å from the slab, and at -0.45 eV against the free molecule in rev-vdW-DF2. So no clear barrier over the gas was seen, but the potential may hide one further in.", "rates": {"about": "By transition-state theory, at kT/h over the highest in free energy of the top and the two sides, with no tunnelling, diffusion or count of equivalent paths. Where two fragments meet, a constant is per site, and is to be multiplied by both coverages. The adsorbate's atoms vibrate harmonically on a rigid slab, with imaginary modes and those under 50 cm⁻¹ raised to that, which understates the entropy of what is loosely bound. They leave out the layer's own vibrations and the entropy of its arrangements. The products apart have no energy here, so no rise to them is counted.", "°C": [200, 300, 400], "forward": {"rev-vdW-DF2_zero_point_change_to_the_top_eV": -0.02, "rev-vdW-DF2_prefactor_over_the_top_at_300_°C_per_s": "9.3e+11", "log10_rate_constant_per_s": {"rev-vdW-DF2": [8.8, 9.3, 9.7], "r²SCAN+rVV10": [9.4, 9.9, 10.2], "optB88-vdW": [8.3, 9.0, 9.4], "RPBE": [6.3, 7.3, 8.0], "range": [3.1, 2.6, 2.2], "range_without_RPBE": [1.1, 0.9, 0.8]}}, "from_the_gas": {"about": "Of an ideal gas that is trapped at every collision, and then either leaves or takes this step, on 15 sites a nm². It assumes a free way to where the path begins, which may be a ready hole in the layer, so the real chance may be orders of magnitude lower.", "collisions_per_site_and_s_at_10_Pa": [4600.0, 4200.0, 3800.0], "log10_chance_per_collision_if_the_way_in_is_free": {"rev-vdW-DF2": [0.0, 0.0, 0.0], "r²SCAN+rVV10": [0.0, 0.0, 0.0], "optB88-vdW": [0.0, 0.0, 0.0], "RPBE": [-2.2, -2.8, -3.2], "range": [2.2, 2.8, 3.2], "range_without_RPBE": [0.0, 0.0, 0.0]}}}, "in_rev-vdW-DF2": {"apart": {"IrCl(CO)3*": "Ir to 3 Ir; C to 1 Ir; Cl to 1 Ir"}, "along_the_path": {"before": {"eV_against_the_top_on_the_structures_mesh": -0.06, "parting_Ir1–C2_Å": 2.31, "bonded": "Ir to 3 Ir; C to 1 Ir (×2); Cl to 1 Ir"}, "top": {"eV_against_the_top_on_the_structures_mesh": 0.0, "parting_Ir1–C2_Å": 2.69, "bonded": "Ir to 3 Ir; C to 1 Ir (×2); Cl to 1 Ir"}, "after": {"eV_against_the_top_on_the_structures_mesh": -0.25, "parting_Ir1–C2_Å": 3.0, "bonded": "Ir to 3 Ir; C to 2 Ir; C to 1 Ir; Cl to 1 Ir"}}, "at_the_top": {"bonds_to_the_slab_Å": {"Ir1–Ir(s)": [2.6, 2.74, 2.82], "C2–Ir(s)": [1.88], "C6–Ir(s)": [1.98], "Cl8–Ir(s)": [2.5]}, "own_bonds_Å": {"C2–O3": 1.17, "Ir1–C4": 1.84, "C4–O5": 1.17, "Ir1–C6": 2.04, "C6–O7": 1.2, "Ir1–Cl8": 2.49}, "bader_charge_e": -0.78, "bader_charges_e": {"Ir1": 0.48, "C2": 0.85, "O3": -1.11, "C4": 0.93, "O5": -1.13, "C6": 0.76, "O7": -1.12, "Cl8": -0.43}, "work_function_eV": {"the_layer_alone": 3.56, "with_it": 4.6}, "wavenumbers_cm-1": "145i 47 62 64 81 82 93 122 128 163 214 231 264 408 423 449 464 465 500 535 565 1704 1870 1944", "to_the_nearest_spectators_Å": ["O7–H(l) 2.31", "O5–H(l) 2.99", "C6–N(l) 3.24"], "structure_Å": "Ir1 0.00 0.00 2.08; C2 -0.95 -2.49 1.67; O3 -1.17 -2.85 2.77; C4 0.51 1.42 3.14; O5 0.87 2.39 3.67; C6 -1.93 0.64 2.02; O7 -2.71 0.82 2.91; Cl8 2.07 -1.36 2.32; Ir(s) -0.50 -1.73 0.01; Ir(s) -1.81 0.72 0.05; Ir(s) 0.86 0.71 -0.27; Ir(s) 2.25 -1.65 -0.15; H(l) -4.48 2.12 2.17; H(l) -0.49 4.57 2.15; N(l) -4.60 -0.97 1.15"}}, "doubts": ["Some of these results are doubtful; see the notes after them."], "notes_on_the_results": {"doubts": ["On PET-MAD 22 of 64 starts of IrCl(CO)3* on the clean face broke up, so it may split as it lands. Its state is only the lowest that stayed whole."]}, "run_times": ["a search for a fragment's layers with the learned potential PET-MAD (136 atoms): 1,955 s on 16 vCPUs (AMD EPYC).", "anneals by molecular dynamics, and relaxations with a learned potential, and not DFT (108 atoms): 122 s on one shared H100.", "relaxations with a learned potential, and not DFT (108 atoms): 1 s on one shared H100.", "rev-vdW-DF2 relaxation of a slab in our DFT code, 5 runs (108 atoms): 86 to 336 s each on 16 vCPUs (AMD EPYC, Intel Xeon).", "rev-vdW-DF2 single point on a slab in our DFT code, with a search for lower electronic states, 4 runs (108 to 116 atoms): 41 to 807 s each on 16 vCPUs (AMD EPYC, Intel Xeon).", "a search for a fragment's poses with the learned potential PET-MAD (104 atoms): 757 s on 16 vCPUs (AMD EPYC).", "a search for a step's saddles with the learned potential PET-MAD, 2 runs (104 to 116 atoms): 642 to 2,131 s each on 16 vCPUs (AMD EPYC, Intel Xeon).", "a search for a fragment's poses among spectators with the learned potential PET-MAD (116 atoms): 2,146 s on 16 vCPUs (Intel Xeon).", "rev-vdW-DF2 search for a saddle and its ends in our DFT code, with the learned potential PET-MAD choosing the steps (116 atoms): 1,611 s on 16 vCPUs (Intel Xeon).", "r²SCAN+rVV10 single point on a slab in our DFT code, with a search for lower electronic states, 2 runs (108 to 116 atoms): 210 to 1,062 s each on 16 vCPUs (AMD EPYC, Intel Xeon).", "optB88-vdW single point on a slab in our DFT code, with a search for lower electronic states, 2 runs (108 to 116 atoms): 69 to 193 s each on 16 vCPUs (AMD EPYC, Intel Xeon).", "RPBE single point on a slab in our DFT code, with a search for lower electronic states, 2 runs (108 to 116 atoms): 85 to 147 s each on 16 vCPUs (Intel Xeon).", "rev-vdW-DF2 force constants of an adsorbate by finite differences in our DFT code, 2 runs (116 atoms): 789 to 805 s each on 16 vCPUs (AMD EPYC, Intel Xeon)."]}